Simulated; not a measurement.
{"step": "CHOH* → COH* + H*", "face": "MnP-type RhSi(011)", "about": "Part of a network of reactions for the thermal atomic layer deposition of RhSi on itself. The slab was cut from the crystal at rev-vdW-DF2's lattice (a = 5.570, b = 3.107, c = 6.393 Å), and is 7.0 Å thick, with its lowest 50% of atoms held and Si outermost. In rev-vdW-DF2 it had the lowest surface energy of 38 endings of 9 low-index faces that aren't polar, each in its smallest cell, at chemical potentials midway between those of the film's equilibria with its two neighbouring solids. In rev-vdW-DF2's tests of this slab with Cl, CO and an adatom, a finer k-mesh than the energies' moved an energy of adsorption by up to 0.02 eV (1.2%), and more held layers by 0.05 eV (3.8%), where the percentages are of those energies' mean size. The film is taken to be this form of the crystal, though it may grow in another, or be amorphous.", "method": "Plane-wave PAW DFT in our DFT code. rev-vdW-DF2 made the structures and vibrations, from starts that learned potentials proposed, and r²SCAN+rVV10, optB88-vdW and RPBE are single points on those structures. optB88-vdW is close kin to rev-vdW-DF2, so their agreement shows little, and RPBE has no dispersion, so it binds large fragments too weakly. A star marks what is adsorbed. Each fragment is alone in its cell on a clean face, where a film that grows is crowded and rough. Energies are electronic, with no zero-point energy unless they say so. The slab is Rh48Si48, with its lowest 48 atoms held, in a cell of 1.58 nm² by 22.5 Å, with a dipole correction. Its k-mesh is 2×2 shifted for structures and 2×2 shifted for energies, which are extrapolated from a Gaussian smearing of 0.2 eV. Each energy had a search for lower electronic states. rev-vdW-DF2's also tested for a magnet, and the other methods have spin only where it found one. Wavenumbers are with the slab held still, so by the reduced mass the stretch of a bond to one of its atoms is too low, by up to about half where that atom is much the lighter. Reactants and products are each at their lowest found, and apart, from runs that aren't among those timed here. Atoms count as bonded within 1.22 times the sum of their covalent radii plus 0.1 Å, and hollows of different stacking aren't told apart.", "search": "The learned potential PET-MAD began 18 scans and 40 guesses with the bonds half made, and refined the lowest, which it also tried at 24 other places. Another learned potential climbed from 32 copies of the lowest tops. DFT tried 3 of the lowest paths, and a lower one may exist. Moves between sites and conformers are taken to be faster than the step. One calculator jumped between all these structures, which is the likely cause of any warning on its trajectory's energy.", "known_errors": ["Against 15 barriers of small molecules on Ru, Rh, Ir and NiAl, derived from measurements (three are those of functionals that match molecular beams, one of them RPBE), the mean absolute error was 0.41 eV (46% of the mean size) in rev-vdW-DF2, 0.50 (55%) in r²SCAN+rVV10, 0.35 (39%) in optB88-vdW and 0.16 (18%) in RPBE. On average rev-vdW-DF2 put the 7 from the gas 0.56 eV (77%) too low, the 5 splittings on the surface 0.29 eV (31%) too low and the 3 recombinations 0.28 eV (22%) too high. In rev-vdW-DF2, 29 differences between them of over 0.2 eV (0.87 on average) were 58% off, and 86% had the right sign. So rev-vdW-DF2 missed our pass mark (0.2 eV and 25%, with differences under 50% off and 85% right in sign). RPBE met it. Trends between faces are barely tested. No measured case had a halogen, a precursor or a large ligand, or was on Mo or a silicide.", "A random 162 steps were searched again on PET-MAD alone, about three times as hard and from another seed. In rev-vdW-DF2 its top was over 0.1 eV lower (about 14% of a typical barrier) in 24, and that much higher in 11. Only 10 of the lower ones were converged saddles that lead to the products, and those were at most 0.5 eV lower.", "As a test of the program alone, VASP made r²SCAN+rVV10 single points on the same structures for 1099 steps of smaller fragments without spin. Its barriers differed from our DFT code's by a mean 0.004 eV (0.6% of their mean size), and by at most 0.03."], "outcome": "The top is a saddle that was converged on DFT's forces, with a negative curvature along its mode. DFT relaxations from its two sides gave the structures before and after it. Those could stop at 0.05 eV/Å, so either may be a shelf and no true minimum.", "top_above_the_reactants_eV": {"rev-vdW-DF2": 1.39, "r²SCAN+rVV10": 1.44, "optB88-vdW": 1.48, "RPBE": 1.5, "range": "0.11 eV, 8% of their mean size (0.09 eV without RPBE)"}, "reaction_energy_eV": {"rev-vdW-DF2": 0.76, "r²SCAN+rVV10": 0.76, "optB88-vdW": 0.73, "RPBE": 0.74, "range": "0.03 eV, 4% of their mean size (0.03 eV without RPBE)", "signs": "agree"}, "rates": {"about": "By transition-state theory, at kT/h over the highest in free energy of the top and the two sides, with no tunnelling, diffusion or count of equivalent paths. Where two fragments meet, a constant is per site, and is to be multiplied by both coverages. The adsorbate's atoms vibrate harmonically on a rigid slab, with imaginary modes and those under 50 cm⁻¹ raised to that, which understates the entropy of what is loosely bound.", "°C": [200, 300, 400], "forward": {"rev-vdW-DF2_zero_point_change_to_the_top_eV": -0.16, "rev-vdW-DF2_prefactor_over_the_top_at_300_°C_per_s": "6.2e+12", "log10_rate_constant_per_s": {"rev-vdW-DF2": [-0.4, 2.0, 3.7], "r²SCAN+rVV10": [-0.9, 1.5, 3.3], "optB88-vdW": [-1.4, 1.2, 3.0], "RPBE": [-1.5, 1.1, 2.9], "range": [1.1, 0.9, 0.8], "range_without_RPBE": [1.0, 0.8, 0.7]}}, "backward": {"rev-vdW-DF2_zero_point_change_to_the_top_eV": -0.07, "rev-vdW-DF2_prefactor_over_the_top_at_300_°C_per_s": "7.2e+12", "log10_rate_constant_per_s": {"rev-vdW-DF2": [6.8, 7.9, 8.7], "r²SCAN+rVV10": [6.3, 7.5, 8.3], "optB88-vdW": [5.5, 6.9, 7.8], "RPBE": [5.5, 6.8, 7.8], "range": [1.3, 1.1, 0.9], "range_without_RPBE": [1.3, 1.0, 0.9]}}}, "in_rev-vdW-DF2": {"apart": {"CHOH*": "C to 1 Rh and 1 Si", "COH*": "C to 1 Rh and 1 Si", "H*": "H to 1 Si"}, "along_the_path": {"before": {"eV_against_the_top_on_the_structures_mesh": -0.68, "parting_C1–H2_Å": 1.1, "bonded": "C to 1 Rh and 1 Si"}, "top": {"eV_against_the_top_on_the_structures_mesh": 0.0, "parting_C1–H2_Å": 1.59, "bonded": "C to 2 Rh and 1 Si; H to 1 Rh"}, "after": {"eV_against_the_top_on_the_structures_mesh": -0.64, "parting_C1–H2_Å": 2.75, "bonded": "C to 2 Rh and 1 Si; H to 2 Rh"}}, "at_the_top": {"bonds_to_the_slab_Å": {"C1–Si(s)": [1.85], "C1–Rh(s)": [2.14, 2.23], "H2–Rh(s)": [1.64]}, "own_bonds_Å": {"C1–O3": 1.35, "O3–H4": 0.99}, "bader_charge_e": -0.77, "bader_charges_e": {"C1": -0.23, "H2": -0.03, "O3": -1.06, "H4": 0.55}, "work_function_eV": {"clean": 4.84, "with_it": 4.82}, "d_band_centre_of_the_bonded_atoms_when_clean_eV": -2.06, "largest_move_of_a_slab_atom_Å": 0.42, "wavenumbers_cm-1": "754i 146 166 324 373 437 461 583 1127 1271 1884 3426", "structure_Å": "C1 0.00 0.00 1.00; H2 0.12 1.59 1.05; O3 -0.71 -0.10 2.14; H4 -1.63 0.21 1.97; Rh(s) -0.86 -0.95 -0.72; Rh(s) 0.58 1.51 -0.53; Si(s) 1.57 -0.73 0.34"}}, "run_times": ["a search for a fragment's poses with the learned potential PET-MAD (100 atoms): 119 s on 16 vCPUs (AMD EPYC).", "a search for a step's saddles with the learned potential PET-MAD (100 atoms): 1,399 s on 16 vCPUs (AMD EPYC).", "rev-vdW-DF2 search for a saddle and its ends in our DFT code, with the learned potential PET-MAD choosing the steps (100 atoms): 869 s on 16 vCPUs (AMD EPYC).", "rev-vdW-DF2 relaxation of a slab in our DFT code (96 atoms): 34 s on 16 vCPUs (AMD EPYC).", "rev-vdW-DF2 single point on a slab in our DFT code, with a search for lower electronic states, 3 runs (96 to 100 atoms): 20 to 787 s each on 16 vCPUs (AMD EPYC, Intel Xeon).", "r²SCAN+rVV10 single point on a slab in our DFT code, with a search for lower electronic states, 2 runs (96 to 100 atoms): 98 to 432 s each on 16 vCPUs (AMD EPYC, Intel Xeon).", "optB88-vdW single point on a slab in our DFT code, with a search for lower electronic states, 2 runs (96 to 100 atoms): 34 to 49 s each on 16 vCPUs (AMD EPYC).", "RPBE single point on a slab in our DFT code, with a search for lower electronic states, 2 runs (96 to 100 atoms): 19 to 33 s each on 16 vCPUs (AMD EPYC).", "searches for saddles and their ends with a learned potential, and not DFT (100 atoms): 10 s on one shared H100.", "rev-vdW-DF2 force constants of an adsorbate by finite differences in our DFT code (100 atoms): 1,380 s on 16 vCPUs (Intel Xeon)."]}